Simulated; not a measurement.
{"formula": "LaGaBr4", "space_group": "C2/m", "property": "band gap", "method": {"name": "HSE06, without phonons or spin–orbit coupling, but for the values that name the coupling", "program": "dft", "known_error": "In our tests on 31 oxides and halides of Zn, Cd, Ga, In, Ge, Sn or Sb, HSE06's gap was nearly always narrower than the measured one, by 0.55 eV on average."}, "notes": ["Coordinates of k are in the reciprocal axes of the conventional cell."], "structure": {"cell": {"a": 12.182, "b": 4.52, "c": 7.889, "beta": 102.74}, "sites": [["La", "2a", 0, 0, 0], ["Ga", "2d", 0, 0.5, 0.5], ["Br", "4i", 0.127, 0, 0.3552], ["Br", "4i", 0.37, 0, 0.1081]], "relaxed_in": "r²SCAN+rVV10", "starting_structure": "a calculated one from the Alexandria database"}, "values": {"band_gap_eV": 3.19, "gap_type": "indirect", "valence_top_at": "zone-boundary point k = (0.5, 0.5, 0)", "conduction_bottom_at": "zone-boundary point k = (1, 0, 0)", "least_direct_gap_eV": 3.33, "least_direct_gap_at": "zone-boundary point k = (1, 0, −0.5)", "band_gap_with_spin_orbit_eV": 3.18}, "ground_state": {"method": "r²SCAN+rVV10", "program": "dft", "energy_above_hull_meV_per_atom": 144, "band_gap_eV": 2.74, "magnetic_order": "none"}, "notes_on_the_results": {"notes": ["The gap with spin–orbit coupling is HSE06's, less the 0.01 eV that the coupling takes from the gap in r²SCAN on this structure."]}, "run_times": {"this_property": ["HSE06 single point with band energies (6 atoms, 50 k-points, bands at 6 k-points): 22 s on 16 vCPUs (Intel Xeon).", "r²SCAN single point, 2 runs (6 atoms): 5 s (50 k-points) and 12 s (192 k-points) on 4 vCPUs (Intel Xeon).", "r²SCAN single point with band energies, 2 runs (6 atoms, 50 k-points): 7 s (bands at 36 k-points) and 15 s (bands at 105 k-points) on 4 vCPUs (Intel Xeon).", "r²SCAN+SOC single point with band energies (6 atoms, 50 k-points, with a search for the band edges over many further k-points): 6 s on 16 vCPUs (Intel Xeon).", "Together these used 10 vCPU-minutes.", "Of these, the runs added for a study of the band edges with spin–orbit coupling (methods run: r²SCAN, r²SCAN+SOC) used 4.2 vCPU-minutes.", "A calculation may also rest on runs that weren't added for it."]}}